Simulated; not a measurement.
{"formula": "LuZnPO", "space_group": "R-3m", "property": "phonon spectrum", "method": {"name": "harmonic phonons by finite displacements in r²SCAN", "program": "The DFT code for the forces and phonopy 4.13 for the interpolation, with our own scripts for the force constants and sums", "known_error": "In our tests of r²SCAN on insulators without moments, the highest optical frequency at Γ, without any longitudinal shift, was typically 1.3% from the measured one (91 crystals) and the entropy at 298 K 1.2% (62), with nine in ten within about 6 and 4%, but one soft polar mode was 30% too low."}, "notes": ["The force constants are from frozen waves at 8 distinct wavevectors, on a superlattice that is at least 15 Å across.", "The LO–TO splitting is from Born charges and ε∞ found by perturbation theory with r²SCAN.", "The optical frequencies at Γ are without the shift of the longitudinal modes.", "The sums over the modes are given whether or not the crystal survives to each temperature, and leave out anharmonicity and thermal expansion.", "An instability between the calculated wavevectors could be missed, as could a weak one to a uniform strain.", "The Debye temperature is that of a Debye spectrum with the same mean frequency, and can lie far from the usual one, which rests on the sound waves.", "The dispersion's lines are in the reciprocal axes of the conventional cell, and run from Γ up to the wave that doubles the primitive cell. A point with * is interpolated, which is least sure for the lowest branches, and can make a real mode imaginary. At ζ = 0 the longitudinal modes have their shift for that direction.", "Wavevectors q are in the reciprocal axes of the conventional cell.", "The remaining notes are on the crystal's structure and ground state.", "The gap in r²SCAN is typically 20 to 30% too narrow, by our tests."], "caution": "The crystal's structure or ground state is in some doubt; see the notes after the results.", "values": {"has_imaginary_modes": false, "highest_frequency_cm-1": 573, "optical_frequencies_at_gamma_cm-1": [81, 81, 85, 85, 110, 110, 134, 139, 176, 232, 299, 299, 312, 312, 325, 332, 332, 410, 410, 476, 490], "highest_longitudinal_frequency_at_gamma_cm-1": 573, "frequencies_at_zone_boundary_cm-1": {"q = (0, 0, 3/2)": [35, 35, 61, 61, 72, 98, 101, 101, 104, 104, 143, 184, 301, 301, 310, 310, 317, 324, 333, 333, 409, 409, 490, 573], "q = (0, 1/2, 1)": [77, 84, 85, 101, 104, 110, 113, 121, 148, 157, 176, 182, 268, 279, 284, 323, 334, 338, 361, 371, 377, 427, 497, 513], "q = (1/2, 0, 1/2)": [78, 81, 87, 98, 110, 111, 113, 117, 149, 161, 171, 174, 267, 279, 283, 322, 334, 341, 356, 374, 378, 427, 495, 515]}, "dispersion_cm-1": {"(ζ, 0, 0)": {"ζ = 0": [0, 0, 0, 81, 81, 85, 91, 110, 110, 134, 139, 176, 232, 299, 312, 312, 321, 325, 332, 410, 410, 419, 476, 490], "ζ = 3/8*": [73, 84, 86, 89, 108, 109, 118, 119, 144, 160, 162, 170, 258, 284, 286, 321, 331, 342, 354, 369, 392, 426, 495, 512], "ζ = 3/4": [63, 68, 80, 83, 99, 109, 117, 125, 130, 139, 149, 169, 243, 294, 302, 313, 327, 338, 347, 370, 404, 419, 498, 502], "ζ = 9/8*": [42, 46, 63, 73, 94, 99, 107, 109, 115, 121, 139, 174, 238, 302, 303, 314, 327, 328, 331, 392, 401, 413, 494, 521], "ζ = 3/2": [77, 84, 85, 101, 104, 110, 113, 121, 148, 157, 176, 182, 268, 279, 284, 323, 334, 338, 361, 371, 377, 427, 497, 513]}, "(ζ, ζ, 0)": {"ζ = 0": [0, 0, 0, 81, 81, 85, 91, 110, 110, 134, 139, 176, 232, 299, 312, 312, 321, 325, 332, 410, 410, 419, 476, 490], "ζ = 1/6*": [71, 75, 89, 99, 99, 106, 123, 128, 136, 142, 150, 165, 246, 287, 301, 323, 330, 344, 345, 368, 389, 433, 496, 501], "ζ = 1/4": [87, 93, 100, 103, 109, 112, 123, 141, 147, 158, 161, 162, 246, 281, 297, 333, 337, 348, 353, 359, 380, 441, 502, 503], "ζ = 1/3*": [94, 96, 102, 106, 112, 114, 128, 150, 154, 155, 160, 163, 243, 280, 301, 335, 337, 345, 350, 369, 377, 449, 501, 502], "ζ = 1/2": [77, 84, 85, 101, 104, 110, 113, 121, 148, 157, 176, 182, 268, 279, 284, 323, 334, 338, 361, 371, 377, 427, 497, 513]}, "(0, 0, ζ)": {"ζ = 0": [0, 0, 0, 81, 81, 85, 85, 110, 110, 138, 139, 176, 299, 299, 312, 312, 316, 325, 332, 332, 410, 410, 490, 573], "ζ = 3/8*": [11, 11, 22, 77, 77, 89, 89, 109, 109, 132, 141, 177, 299, 299, 312, 312, 316, 325, 332, 332, 410, 410, 490, 573], "ζ = 3/4*": [22, 22, 43, 70, 70, 94, 94, 108, 108, 120, 142, 181, 300, 300, 311, 311, 316, 325, 333, 333, 410, 410, 490, 573], "ζ = 9/8*": [31, 31, 62, 64, 64, 98, 98, 106, 106, 107, 143, 183, 300, 300, 311, 311, 317, 325, 333, 333, 409, 409, 490, 573], "ζ = 3/2": [35, 35, 61, 61, 72, 98, 101, 101, 104, 104, 143, 184, 301, 301, 310, 310, 317, 324, 333, 333, 409, 409, 490, 573]}}, "density_of_states": {"bin_width_cm-1": 40, "percent_of_modes": [0, 5, 23, 15, 6, 1, 5, 8, 15, 8, 4, 1, 8, 0, 0]}, "mean_frequency_cm-1": 240, "mean_frequency_by_element_cm-1": {"Lu": 120, "Zn": 150, "P": 292, "O": 399}, "debye_temperature_of_the_mean_frequency_K": 461, "widest_gap_cm-1": 44, "branch_groups": [{"branches": 12, "range_cm-1": [0, 184], "kinetic_energy_percent": {"Lu": 49, "Zn": 42}}, {"branches": 10, "range_cm-1": [228, 449], "kinetic_energy_percent": {"P": 50, "O": 39}}, {"branches": 2, "range_cm-1": [476, 573], "kinetic_energy_percent": {"O": 96}}], "zero_point_energy_meV_per_atom": 44.7, "vibrational_free_energy_meV_per_atom": {"50 K": 44, "100 K": 41, "200 K": 27, "298 K": 3, "600 K": -111, "1000 K": -321}, "vibrational_entropy_J_per_K_mol_atoms": {"50 K": 2.6, "100 K": 8.6, "200 K": 19.4, "298 K": 27.6, "600 K": 43.8, "1000 K": 56.2}, "isochoric_heat_capacity_J_per_K_mol_atoms": {"50 K": 5.6, "100 K": 12.0, "200 K": 19.0, "298 K": 21.8, "600 K": 24.1, "1000 K": 24.6}, "isochoric_specific_heat_at_298_K_J_per_g_K": 0.303, "mean_on_site_force_constant_N_per_m": {"Lu": 180, "Zn": 110, "P": 169, "O": 158}, "rms_displacement_along_one_axis_at_298_K_Å": {"Lu": 0.069, "Zn": 0.092, "P": 0.077, "O": 0.078}, "rms_displacement_along_one_axis_at_0_K_Å": {"Lu": 0.031, "Zn": 0.046, "P": 0.047, "O": 0.055}, "rms_displacement_by_axis_at_298_K_Å": {"Lu": {"c": 0.068, "perpendicular to c": 0.069}, "Zn": {"c": 0.102, "perpendicular to c": 0.087}, "P": {"c": 0.077, "perpendicular to c": 0.077}, "O": {"c": 0.072, "perpendicular to c": 0.08}}}, "structure": {"cell": {"a": 3.821, "c": 29.855}, "sites": [["Lu", "6c", 0, 0, 0.1209], ["Zn", "6c", 0, 0, 0.3039], ["P", "6c", 0, 0, 0.3892], ["O", "6c", 0, 0, 0.1944]], "relaxed_in": "r²SCAN", "starting_structure": "a calculated one, made by putting other elements into a structure from the Materials Project or the Crystallography Open Database and relaxing it with the learned potential PET-OMat"}, "ground_state": {"method": "r²SCAN", "program": "dft", "energy_above_hull_meV_per_atom": 0, "magnetic_order": "none"}, "notes_on_the_results": {"notes": ["The zone's boundary is listed only where a wave doubles the cell. The softest mode there has 81% of its kinetic energy on Lu, and moves the atoms mostly perpendicular to c. Lu moves furthest.", "The remaining notes are on the crystal's structure and ground state.", "Learned potentials relaxed some other structures of this formula and put them higher, and DFT didn't calculate them, so one may still be lower."]}, "run_times": {"this_property": ["r²SCAN single point, 9 runs (8 atoms, 256 k-points): 13 to 47 s each on 4 vCPUs (Intel Xeon), summing to 6.0 min.", "r²SCAN single point, 48 runs: from 18 s (16 atoms, 128 k-points) to 1.7 min (32 atoms, 64 k-points) on 16 vCPUs (Intel Xeon), summing to 35 min.", "r²SCAN DFPT permittivity and Born charges with their ground state (8 atoms, 242 k-points, further k-points of its own for the field's response): 31 s on 16 vCPUs (Intel Xeon).", "phonopy, phonon spectrum and thermal properties from given force constants (8 atoms): 2 s on 4 vCPUs (Intel Xeon).", "phonopy, phonon density of states from given force constants (8 atoms): 2 s on 4 vCPUs (Intel Xeon).", "phonopy, phonon dispersion from given force constants (8 atoms): 1 s on 4 vCPUs (Intel Xeon).", "Together these used 9.9 vCPU-hours."]}}